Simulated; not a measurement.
{"formula": "La6Sn2BiTe3", "space_group": "C2/m", "property": "plasma frequency and Fermi velocity", "method": {"name": "r²SCAN+rVV10", "program": "The DFT code and BoltzTraP2 26.3.1", "known_error": "In our tests on 28 metals, its plasma frequencies missed the measured ones by 13% in the median and were mostly too high, most of all in the magnets Fe and FeSn, at 1.7 and 2.6 times the measured."}, "notes": ["BoltzTraP2 interpolated the bands from 162 irreducible k-points. The sums over the Fermi surface are at 300 K, without spin–orbit coupling. The plasma frequency is Drude's, unscreened. All electrons are taken to have one mean free path λ, which isn't calculated. Correlations that make electrons heavier are left out."], "structure": {"cell": {"a": 20.15, "b": 4.635, "c": 9.244, "beta": 102.98}, "sites": [["La", "4i", 0.1668, 0, 0.0923], ["La", "4i", 0.1694, 0, 0.5772], ["La", "4i", 0.4962, 0, 0.7501], ["Sn", "4i", 0.3337, 0, 0.6675], ["Bi", "2a", 0, 0, 0], ["Te", "2c", 0, 0, 0.5], ["Te", "4i", 0.3349, 0, 0.1664]], "relaxed_in": "r²SCAN+rVV10", "starting_structure": "a calculated one from the Alexandria database"}, "values": {"plasma_frequency_eV": 2.57, "rms_fermi_velocity_1e5_m_per_s": 6.0, "resistivity_times_mean_free_path_1e-16_ohm_m2": 46.0, "lowest_plasma_frequency_eV": 2.23, "highest_plasma_frequency_eV": 2.78, "resistivity_times_mean_free_path_along_best_axis_1e-16_ohm_m2": 40.4, "resistivity_times_mean_free_path_along_worst_axis_1e-16_ohm_m2": 57.2}, "ground_state": {"method": "r²SCAN+rVV10", "program": "dft", "energy_above_hull_meV_per_atom": 7, "magnetic_order": "none"}, "notes_on_the_results": {"notes": ["The plasma frequency is 2.78 eV along b, 2.67 at 2° from the normal to the ab plane and 2.23 at 2° from a, with a root mean square of 2.57. On their own k-mesh, these sums have 0.25 states per eV and atom at the Fermi level.", "The resistivity times λ is 40.4 × 10⁻¹⁶ Ω m² along b, 43.6 at 2° from the normal to the ab plane and 57.2 at 2° from a, with a harmonic mean of 46.0."]}, "run_times": {"this_property": ["r²SCAN+rVV10 single point with band energies, 3 runs (12 atoms, 120 k-points): from 19 s (bands at 58 k-points) to 65 s (bands at 320 k-points) on 16 vCPUs (AMD EPYC), summing to 2.0 min.", "BoltzTraP2, band interpolation and Boltzmann transport, 2 runs (12 atoms, 5 bands): 3 s (58 irreducible k-points) and 4 s (162 irreducible k-points) on 4 vCPUs (AMD EPYC).", "Together these used 32 vCPU-minutes."]}}